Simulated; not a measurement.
{"formula": "Rh5Zn4Si", "space_group": "P4/mmm", "property": "optical response and colour of a metal", "method": {"name": "r²SCAN", "program": "dft", "known_error": "In our tests on 21 metals, its reflectance near 633 nm missed the measured one by 4 percentage points in the median, but by 19 to 28 in copper, TiN and AuAl₂, and in an earlier test by 38 in VN."}, "notes": ["The spectrum is that of independent particles, without local fields or spin–orbit coupling. The free electrons' damping isn't calculated, but taken as 0.1 eV. The transitions between bands are smeared by 0.1 eV, and their lifetimes, which would smooth peaks and dips, are left out.", "A reflectance is a flat surface's at normal incidence, and the colour is that of its mirror reflection in daylight. They and ε are means over polarisations. The film is free-standing and has that mean ε, and the sunlight is AM1.5G. The sphere is far smaller than the wavelength, and a value for a range is a mean over photon energy.", "The lowest plasmon is taken as the first energy at which ε₁ rises through zero with an ε₂ under 2, or under 5 if that zero is sharp. The strongest peak of energy loss can lie far higher. Over 8 eV ε₁ often grazes zero, so the plasmon can be many eV wide, and another zero could have counted. Its energy hasn't been tested against measurement."], "structure": {"cell": {"a": 2.955, "c": 15.019}, "sites": [["Rh", "1a", 0, 0, 0], ["Rh", "2g", 0, 0, 0.2012], ["Rh", "2g", 0, 0, 0.4086], ["Zn", "2h", 0.5, 0.5, 0.1002], ["Zn", "2h", 0.5, 0.5, 0.298], ["Si", "1d", 0.5, 0.5, 0.5]], "relaxed_in": "r²SCAN", "starting_structure": "a calculated one from the Alexandria database"}, "values": {"unscreened_plasma_energy_of_free_electrons_eV": 5.16, "least_unscreened_plasma_energy_over_polarisations_eV": 3.79, "polarisation_of_plasmon_and_onset": "across c", "lowest_plasmon_eV": 19.56, "interband_onset_eV": null, "reflectance_percent": {"450 nm": 48, "550 nm": 50, "633 nm": 54, "650 nm": 54}, "permittivity_at_633_nm": {"ε1": -2.7, "ε2": 16}, "interband_ε2": {"0.5 eV": 68, "0.75 eV": 39, "1 eV": 22, "1.25 eV": 16, "1.5 eV": 16, "2 eV": 15, "3 eV": 12, "5 eV": 4.9}, "plasmonic_quality_−ε1/ε2_at_633_nm": 0.17, "colour_CIELAB": {"L*": 76, "a*": 2, "b*": 2, "C*": 3}, "sunlight_absorbed_by_an_opaque_piece_percent": 40, "daylight_through_a_10_nm_film_percent": 30, "width_of_hyperbolic_range_eV": 0.0, "absorption_of_a_small_sphere_in_water_um2_per_um3": {"400 to 700 nm": 18, "700 to 1350 nm": 6.9}, "mean_interband_ε2_from_800_to_2500_nm": 28}, "ground_state": {"method": "r²SCAN", "program": "dft", "energy_above_hull_meV_per_atom": 49, "magnetic_order": "none"}, "notes_on_the_results": {"notes": ["The free electrons' plasma energy is 5.16 eV (5.7 across c and 3.8 along c). The plasmon is given for light polarised across c, where the crystal conducts best. That polarisation's ε₁ first rises through zero at 4.43 eV, but with an ε₂ of 6.3 that is too damped to count as a plasmon. The lowest zero that is sharp, or has little loss, is the plasmon at 19.56 eV.", "Up to 8 eV, the mean ε₂ of the transitions between bands has a local peak of 7.3 at 6.0 eV. For light polarised across c, the ε₂ of the transitions between bands is already over 1 at 0.3 eV, the lowest energy that is looked at, so no onset is given. A clear window, in which it stays under 1 just above the plasmon, is looked for only where the plasmon lies under 5 eV.", "At 633 nm, depending on the polarisation, it reflects 53% across c and 55% along c, a contrast of 2 points.", "Between 0.5 and 5 eV, a small sphere of it in water absorbs with its most prominent peak at 4.52 eV, where its cross-section for each volume is 61 μm² per μm³ and ε is −0.47 + 5.4i for the polarisation that absorbs most. The sphere's plasmon needs ε₁ near −3.5 and a small ε₂.", "From 4.43 eV to 4.60 eV, ε₁ is negative for one polarisation and positive for another. But to count as hyperbolic it has to be larger in size than ε₂ in both, and no such range is 0.05 eV wide. Within that stretch it comes nearest at 4.56 eV, where ε is 0.23 + 6.0i across c and −0.24 + 5.2i along c."]}, "run_times": {"this_property": ["r²SCAN single point with independent-particle optics (10 atoms, 484 k-points, 242-point k-mesh for the optics, 137 bands, k·p interpolation between the k-points): 2.2 min on 4 vCPUs (AMD EPYC)."]}}